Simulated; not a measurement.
{"formula": "TlSr2YCl8", "space_group": "P2/m", "property": "effective masses", "method": {"name": "r²SCAN+rVV10 without spin–orbit coupling or phonons, as the bare bands' conductivity masses, averaged over each edge's carriers at 300 K", "program": "The DFT code and BoltzTraP2 26.3.1"}, "notes": ["A carrier's mass is the harmonic mean over directions.", "The distance to the next band is the least at one k-point, among the states within 0.1 eV of the edge.", "Spin–orbit coupling on its heavy atoms can change the masses markedly.", "Values are capped at 50 mₑ. A heavier mass is only rough, and the interpolation's noise can make it far too light.", "Coordinates of k are in the reciprocal axes of the conventional cell.", "The remaining notes are on the crystal's structure and ground state.", "The gap of a halide in r²SCAN+rVV10 is typically 25 to 35% too narrow, by our tests."], "caution": "Some of these results are doubtful; see the notes after them.", "structure": {"cell": {"a": 6.434, "b": 8.963, "c": 6.566, "beta": 89.65}, "sites": [["Tl", "1a", 0, 0, 0], ["Sr", "2l", 0.5, 0.2493, 0.5], ["Y", "1b", 0, 0.5, 0], ["Cl", "2m", 0.2552, 0, 0.6131], ["Cl", "2n", 0.243, 0.5, 0.6639], ["Cl", "4o", 0.2414, 0.2901, 0.1454]], "relaxed_in": "r²SCAN+rVV10", "starting_structure": "a calculated one from the Alexandria database"}, "values": {"electron_mass_mₑ": 8.2, "electron_masses_by_direction_mₑ": {"at 10° from [101]": 4.3, "at 11° from [10−1]": 8.2, "along b": "over 50"}, "electron_density_of_states_mass_mₑ": 14, "effective_density_of_conduction_states_at_300_K_per_cm3": 1.3e+21, "conduction_bottom_at": "zone-boundary point k = (0, 0, 0.5)", "distance_to_the_next_conduction_band_eV": 0.0, "hole_mass_mₑ": 1.4, "hole_masses_by_direction_mₑ": {"along [10−1]": 0.85, "along b": 0.99, "along [101]": 42}, "hole_density_of_states_mass_mₑ": 2.7, "effective_density_of_valence_states_at_300_K_per_cm3": 1.1e+20, "valence_top_at": "zone-boundary point k = (0.5, 0.5, 0)", "distance_to_the_next_valence_band_eV": 0.95}, "ground_state": {"method": "r²SCAN+rVV10", "program": "dft", "energy_above_hull_meV_per_atom": 84, "magnetic_order": "none"}, "notes_on_the_results": {"notes": ["Electrons, whose edge lies at the zone-boundary point k = (0, 0, 0.5): 4.31 mₑ at 10° from [101], 8.24 at 11° from [10−1] and 80 along b, with a harmonic mean of 8.20. Their density-of-states mass, with all bands and valleys, is 13.7 mₑ. At the edge's own wavevector, the next band lies 0.01 eV higher. Among the states within 0.1 eV of the edge, that vertical distance falls to zero."], "on_the_method": {"known_error": "We have no test on bands as narrow as its electrons', whose masses depend strongly on the functional, and whose real carriers often hop as small polarons, while in our tests the holes' masses of nine semiconductors were 13% off HSE06's."}}, "run_times": {"this_property": ["r²SCAN+rVV10 single point with band energies, 5 runs (12 atoms, 24 k-points): from 12 s (bands at 52 k-points) to 35 s (bands at 320 k-points) on 16 vCPUs (Intel Xeon), summing to 1.8 min.", "BoltzTraP2, band interpolation and Boltzmann transport (12 atoms, 5 bands, 559 irreducible k-points): 3 s on 4 vCPUs (AMD EPYC).", "Together these used 29 vCPU-minutes."]}}